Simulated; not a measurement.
{"formula": "ReBe2", "space_group": "P6_3/mmc", "property": "surface energy and work function", "of": {"face": "(0 0 0 1)", "terminations": ["3 Be, with Re at 1.34 Å beneath it as cut", "Re, with Be at 0.44 Å beneath it as cut"]}, "method": {"name": "r²SCAN on a slab", "program": "dft", "known_error": "In our r²SCAN tests, work functions were 0.2 eV too low on average and up to 0.7 (37 faces of 16 crystals), and five elements' mean surface energies within 21% of measurement; compounds' are untested."}, "notes": ["The surface stress is rough: in our test on one face of a metal, it went from 0.8 to 1.9 N/m with the mesh and the thickness.", "The cut breaks 54.8 Re–Be (2.54 to 2.55 Å), 18.3 Be–Be (2.19 Å) and 6.1 Re–Re (2.67 Å) bonds per nm², for the two new faces together.", "The slab's two sides differ, so its energy and stress are their means, and any pair of numbers is in the order of the terminations.", "The slab is bare and stoichiometric. A learned potential (PET-OMat) chose its cut and starting positions, from which r²SCAN relaxed it, with its middle held. A reconstruction may have been missed, and no other thickness was tried.", "The values leave out spin–orbit coupling."], "structure": {"cell": {"a": 4.355, "c": 7.112}, "sites": [["Re", "4f", "1/3", "2/3", 0.0621], ["Be", "2a", 0, 0, 0], ["Be", "6h", 0.831, 0.662, 0.25]], "relaxed_in": "r²SCAN", "starting_structure": "a calculated one from the Materials Project", "slab": {"atoms": 24, "thickness_A": 14.2, "surface_cell": {"a": 4.36, "b": 4.36, "gamma": 120.0}}}, "values": {"mean_surface_energy_J_per_m2": 2.93, "work_function_eV": [4.47, 4.65], "mean_tensile_surface_stress_averaged_over_directions_N_per_m": 1.8, "outer_atoms_move_out_from_slab_middle_A": [{"Be": -0.17}, {"Re": -0.21}]}, "ground_state": {"method": "r²SCAN", "program": "dft", "energy_above_hull_meV_per_atom": 0, "magnetic_order": "none"}, "run_times": {"this_property": ["The learned potential PET-OMat, first guess at the structure, which DFT may not use (12 atoms): 6 s on 4 vCPUs (AMD EPYC).", "The learned potential PET-OMat, screening and relaxations of candidate slabs, 3 runs (at most 112 atoms): from 65 s (1 face) to 2.4 min (12 faces) on 16 vCPUs, summing to 4.8 min.", "r²SCAN relaxation in a fixed cell, 5 runs (cell with vacuum): from 18 s (24 atoms, 81 k-points, 6 steps) to 1.7 min (96 atoms, 25 k-points, 6 steps) on 16 vCPUs, summing to 5.1 min.", "r²SCAN single point, 7 runs: from 12 s (24 atoms, 169 k-points, cell with vacuum) to 2.1 min (96 atoms, 49 k-points, cell with vacuum) on 16 vCPUs, summing to 6.6 min.", "r²SCAN single point, 3 runs (12 atoms): from 21 s (1,690 k-points) to 2.0 min (1,820 k-points) on 4 vCPUs (Intel Xeon), summing to 3.7 min.", "Together these used 4.7 vCPU-hours.", "These runs were for 5 cuts of its faces together."]}}